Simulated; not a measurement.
{"material": "HfO2 with Dy on 18.8% of the cation sites and compensating vacancies on 4.69% of the O sites, stress-free", "wanted": "its permittivity, stiffness and piezoelectric constants", "series": ["HfO2 with 6 X on cation sites and 3 anion vacancies, in a cell of 32 formula units, stress-free: the element X changes", "Fluorite oxides with 6 Dy on cation sites and 3 anion vacancies, in a cell of 32 formula units, stress-free: the host changes", "HfO2 with 2n Dy on cation sites and n anion vacancies, in a cell of 32 formula units, stress-free: the number n changes"], "method": "Plane-wave PAW DFT in our DFT code, at 0 K, in a neutral periodic cell of 32 formula units, Hf26Dy6O61, with a smooth cutoff centred at 570 eV (510 in HSE06). Structures were searched with the learned potential PET-MAD, and relaxed on the forces of r²SCAN+rVV10. The cations are in one fixed quasi-random arrangement. Vacancies and guest anions are on the lowest sites that a search of each stress-free phase found. The search for the tetragonal phase leans against forms in which Hf and Zr lose their eighth bond, so such a form can lie lower. The cell's edges are relaxed and its angles held, but for the monoclinic one. The 4f shell of Dy is held in the core. Values in r²SCAN, PBEsol, LDA and HSE06 are each relaxed again in that functional, on its own lattice. Gaps are between the last filled and the first empty level on four k-points that include Γ, after a search for lower electronic states. Optical permittivities and Born charges are by perturbation theory, on k-points that our DFT code refines. The ions' harmonic response, the stiffness and the Berry phases are by finite differences on the k-point (¼, ¼, ¼), and in HSE06 on those four points.", "definitions": "Permittivities are relative and at fixed strain, stiffnesses are at fixed field, and piezoelectric constants are the proper ones. All are those of one domain, with no part from moving walls, hopping defects or a change of phase. Axes 1, 2 and 3 are x, y and z, which lie along or near each cell's a, b and c. In the polar phase a is the long axis, and c points along the polarisation as counted from the fluorite structure. The tetragonal phase has a cell like the fluorite's, and its fourfold axis is that of its largest shift, which is usually a. d33f is along c, with the plane across it clamped. A mean is a third of the trace. The effective polar frequency is that at which one vibration with all the Born charges' strength would give the ions' part of the permittivity. The shifts are means along axis 3, for a field or a strain along it, and linearity is tested only there. Coordinations are Hoppe's effective ones.", "known_errors": ["Mean errors of r²SCAN+rVV10 against measurements at room temperature, with marks that were set beforehand: monoclinic and polar fluorites' static permittivity, 17% on 4 values (mark 25%); bulk yttria-stabilised zirconia's static permittivity, 21% on 4 values (mark 20%) and 44% on 1 change with doping, which misses; doped tetragonal and cubic films' static permittivity, 41% on 6 values (mark 25%), which misses; yttria-stabilised zirconia's optical permittivity, 9% on 1 value (mark 10%).", "For HfO2 and its alloys alone, the sizes were off by these amounts: static permittivity −31 to +145% (8 values).", "For ZrO2 and its alloys alone, the sizes were off by these amounts: static permittivity −11 to +27% (6 values); optical permittivity +9% (1 value).", "Laboratories differ by up to about half on these permittivities. Stiffnesses, piezoelectric constants, strained films and uncompensated vacancies weren't checked against measurements.", "Against denser k-meshes, in one or two doped cells, the semilocal permittivities, stiffnesses and e33 moved by 0.2% at most, and the shears' e by under 2%, but the one k-point splits tetragonal HfO2's two equal principal values by up to 6%.", "In 16 polar cells VASP, along our DFT code's patterns of shifts, differed on average by 2.9% in the ions' part of ε33, 3.7% in e33 and 0.6% in C33.", "In 3 doped hafnias, the standard deviation between two or three quasi-random arrangements was 0 to 2% in the monoclinic phase's mean static permittivity, 1 to 5% in the polar one's, 18 to 39% in the tetragonal one's and 7 to 43% in e33.", "In 5 doped zirconias, the standard deviation between two or three quasi-random arrangements was 0 to 1% in the monoclinic phase's mean static permittivity, 1 to 10% in the polar one's, 2 to 7% in the tetragonal one's and 3 to 32% in e33."], "doubts": ["Some of these results are doubtful; see the notes after them."], "phases": {"polar orthorhombic (Pca2₁)": {"mean_static_permittivity": {"r²SCAN+rVV10": 24.3, "r²SCAN": 24.8, "PBEsol": 26.9, "HSE06": 24.1}, "static_permittivity_11_22_33": {"r²SCAN+rVV10": [20.7, 23.4, 28.7], "r²SCAN": [21.2, 24.4, 28.7], "PBEsol": [22.3, 25.6, 32.8], "HSE06": [20.4, 23.4, 28.5]}, "mean_optical_permittivity": {"r²SCAN+rVV10": 4.57, "r²SCAN": 4.55, "PBEsol": 4.95, "HSE06": 4.27}, "e33_C_per_m2": {"r²SCAN+rVV10": -0.31, "r²SCAN": -0.22, "PBEsol": -0.1, "HSE06": -0.19}, "e31_C_per_m2": {"r²SCAN+rVV10": 0.36, "r²SCAN": 0.06, "PBEsol": 0.79, "HSE06": 0.08}, "e32_C_per_m2": {"r²SCAN+rVV10": -0.17, "r²SCAN": -0.25, "PBEsol": 0.11, "HSE06": -0.18}, "e15_C_per_m2": {"r²SCAN+rVV10": 0.27, "r²SCAN": 0.21, "PBEsol": 0.29, "HSE06": 0.2}, "e24_C_per_m2": {"r²SCAN+rVV10": 0.62, "r²SCAN": 0.64, "PBEsol": 0.69, "HSE06": 0.58}, "d33_pm_per_V": {"r²SCAN+rVV10": -1.2, "r²SCAN": -0.6, "PBEsol": -1.2, "HSE06": -0.5}, "d31_pm_per_V": {"r²SCAN+rVV10": 1.6, "r²SCAN": 0.5, "PBEsol": 2.9, "HSE06": 0.5}, "d32_pm_per_V": {"r²SCAN+rVV10": -0.6, "r²SCAN": -0.7, "PBEsol": -0.2, "HSE06": -0.5}, "d15_pm_per_V": {"r²SCAN+rVV10": 4.2, "r²SCAN": 3.7, "PBEsol": 5.2, "HSE06": 3.6}, "d24_pm_per_V": {"r²SCAN+rVV10": 8.3, "r²SCAN": 8.7, "PBEsol": 10.1, "HSE06": 7.8}, "d33f_pm_per_V": {"r²SCAN+rVV10": -0.8, "r²SCAN": -0.57, "PBEsol": -0.28, "HSE06": -0.48}, "C11_C22_C33_GPa": {"r²SCAN+rVV10": [356, 405, 403], "r²SCAN": [341, 396, 395], "PBEsol": [334, 387, 387], "HSE06": [336, 398, 397]}, "C23_C13_C12_GPa": {"r²SCAN+rVV10": [138, 121, 132], "r²SCAN": [133, 112, 124], "PBEsol": [133, 116, 124], "HSE06": [130, 107, 119]}, "C44_C55_C66_GPa": {"r²SCAN+rVV10": [77, 65, 84], "r²SCAN": [75, 61, 81], "PBEsol": [71, 58, 79], "HSE06": [77, 59, 80]}, "Hill_bulk_and_shear_moduli_GPa": {"r²SCAN+rVV10": [216, 93], "r²SCAN": [207, 90], "PBEsol": [205, 87], "HSE06": [203, 90]}, "gap_eV": {"r²SCAN+rVV10": 4.36, "r²SCAN": 4.41, "PBEsol": 3.91, "HSE06": 5.52}, "lattice_constants_A": {"r²SCAN+rVV10": [5.213, 5.1, 5.124], "r²SCAN": [5.231, 5.113, 5.138], "PBEsol": [5.206, 5.097, 5.12], "HSE06": [5.229, 5.116, 5.139]}, "no_value": {"LDA": "It relaxed to a structure nearer to the tetragonal phase. It ended 0.34 Å rms from the pure tetragonal phase, with 4 atoms over 0.7 Å from its sites, and 32% of the way to the polar phase."}, "what_explains_them_in_r²SCAN+rVV10": {"volume_per_cation_site_A3": 34.06, "density_g_per_cm3": 10.043, "by_element": {"Dy": {"coordination": 7.0, "bond_A": 2.312, "bader_charge_e": 2.21, "mean_born_charge_e": 3.97, "shift_against_O_pm_per_MV_per_cm": 1.46, "shift_against_O_pm_per_percent_of_strain": -0.73}, "Hf": {"coordination": 6.5, "bond_A": 2.127, "bader_charge_e": 2.72, "mean_born_charge_e": 5.13, "shift_against_O_pm_per_MV_per_cm": 1.07, "shift_against_O_pm_per_percent_of_strain": -0.27}, "O": {"coordination": 3.4, "bond_A": 2.15, "bader_charge_e": -1.38, "mean_born_charge_e": -2.58}}, "largest_shear_stress_that_the_held_shape_leaves_GPa": 1.9, "anions'_mean_polar_shift_A": 0.17, "vacancies'_and_guest_anions'_sites": [{"what": "anion vacancy", "bonded_sites": ["Dy", "Dy", "Hf"], "nearest_dopant_A": 2.0, "nearest_vacancy_A": 6.4}, {"what": "anion vacancy", "bonded_sites": ["Hf", "Hf", "Hf"], "nearest_dopant_A": 4.2, "nearest_vacancy_A": 3.0}, {"what": "anion vacancy", "bonded_sites": ["Hf", "Hf", "Hf"], "nearest_dopant_A": 3.7, "nearest_vacancy_A": 3.0}], "effective_polar_frequency_per_cm": 268, "ions'_part_of_the_permittivity_33": {"linear": 24.1, "between fields of ±1 MV/cm": 24.8}, "with_the_ions_clamped": {"e33_C_per_m2": 0.36, "C33_GPa": 438}, "ions'_part_of_e33_C_per_m2": {"linear": -0.67, "between strains of ±0.5%": -0.68}}}, "tetragonal (P4₂/nmc)": {"mean_static_permittivity": {"r²SCAN+rVV10": 28.7, "r²SCAN": 29.4, "PBEsol": 30.6, "LDA": 30.5, "HSE06": 27.9}, "static_permittivity's_principal_values": {"r²SCAN+rVV10": [25.1, 26.1, 34.8], "r²SCAN": [26.5, 27.1, 34.7], "PBEsol": [26.6, 27.9, 37.4], "LDA": [25.0, 32.4, 34.2], "HSE06": [25.3, 25.5, 32.8]}, "mean_optical_permittivity": {"r²SCAN+rVV10": 4.61, "r²SCAN": 4.59, "PBEsol": 5.0, "LDA": 5.03, "HSE06": 4.31}, "Hill_bulk_and_shear_moduli_GPa": {"r²SCAN+rVV10": [213, 81]}, "gap_eV": {"r²SCAN+rVV10": 4.67, "r²SCAN": 4.71, "PBEsol": 4.13, "LDA": 4.08, "HSE06": 5.88}, "lattice_constants_A": {"r²SCAN+rVV10": [5.143, 5.12, 5.111], "r²SCAN": [5.16, 5.133, 5.125], "PBEsol": [5.138, 5.116, 5.106], "LDA": [5.088, 5.072, 5.06], "HSE06": [5.158, 5.134, 5.126]}, "share_of_Hf_and_Zr_with_eight_bonds_of_those_that_vacancies_allow": {"r²SCAN+rVV10": 0.43, "r²SCAN": 0.43, "PBEsol": 0.49, "LDA": 0.49, "HSE06": 0.43}, "note": "In r²SCAN+rVV10 it's nearer to the cubic phase than to the tetragonal one.", "what_explains_them_in_r²SCAN+rVV10": {"volume_per_cation_site_A3": 33.65, "density_g_per_cm3": 10.166, "by_element": {"Dy": {"coordination": 7.2, "bond_A": 2.326, "bader_charge_e": 2.22, "mean_born_charge_e": 3.98, "shift_against_O_pm_per_MV_per_cm": 1.03}, "Hf": {"coordination": 6.7, "bond_A": 2.135, "bader_charge_e": 2.73, "mean_born_charge_e": 5.21, "shift_against_O_pm_per_MV_per_cm": 0.9}, "O": {"coordination": 3.5, "bond_A": 2.158, "bader_charge_e": -1.38, "mean_born_charge_e": -2.61}}, "largest_shear_stress_that_the_held_shape_leaves_GPa": 1.0, "anions'_mean_tetragonal_shift_along_a_b_c_A": [0.08, 0.02, 0.02], "vacancies'_and_guest_anions'_sites": [{"what": "anion vacancy", "bonded_sites": ["Dy", "Hf", "Hf", "Hf"], "nearest_dopant_A": 2.2, "nearest_vacancy_A": 3.6}, {"what": "anion vacancy", "bonded_sites": ["Dy", "Hf", "Hf", "Hf"], "nearest_dopant_A": 2.2, "nearest_vacancy_A": 3.6}, {"what": "anion vacancy", "bonded_sites": ["Dy", "Hf", "Hf", "Hf"], "nearest_dopant_A": 2.2, "nearest_vacancy_A": 5.7}], "effective_polar_frequency_per_cm": 246, "ions'_part_of_the_permittivity_33": {"linear": 22.4, "between fields of ±1 MV/cm": 22.6}}}, "monoclinic (P2₁/c)": {"mean_static_permittivity": {"r²SCAN+rVV10": 16.7, "r²SCAN": 17.2, "PBEsol": 17.6, "LDA": 16.8, "HSE06": 16.6}, "static_permittivity's_principal_values": {"r²SCAN+rVV10": [14.9, 17.2, 18.1], "r²SCAN": [15.2, 17.7, 18.6], "PBEsol": [15.7, 18.1, 19.2], "LDA": [14.9, 17.2, 18.3], "HSE06": [14.9, 17.0, 17.9]}, "mean_optical_permittivity": {"r²SCAN+rVV10": 4.42, "r²SCAN": 4.38, "PBEsol": 4.76, "LDA": 4.8, "HSE06": 4.12}, "Hill_bulk_and_shear_moduli_GPa": {"r²SCAN+rVV10": [186, 89]}, "gap_eV": {"r²SCAN+rVV10": 4.29, "r²SCAN": 4.33, "PBEsol": 3.8, "LDA": 3.76, "HSE06": 5.4}, "lattice_constants_A": {"r²SCAN+rVV10": [5.313, 5.174, 5.202], "r²SCAN": [5.337, 5.192, 5.213], "PBEsol": [5.314, 5.175, 5.201], "LDA": [5.261, 5.128, 5.16], "HSE06": [5.343, 5.203, 5.212]}, "what_explains_them_in_r²SCAN+rVV10": {"angles_deg": [90.0, 90.0, 98.6], "volume_per_cation_site_A3": 35.35, "density_g_per_cm3": 9.675, "by_element": {"Dy": {"coordination": 6.6, "bond_A": 2.287, "bader_charge_e": 2.19, "mean_born_charge_e": 3.89, "shift_against_O_pm_per_MV_per_cm": 0.56}, "Hf": {"coordination": 6.4, "bond_A": 2.116, "bader_charge_e": 2.71, "mean_born_charge_e": 5.04, "shift_against_O_pm_per_MV_per_cm": 0.51}, "O": {"coordination": 3.3, "bond_A": 2.138, "bader_charge_e": -1.37, "mean_born_charge_e": -2.53}}, "largest_shear_stress_that_the_held_shape_leaves_GPa": 1.0, "vacancies'_and_guest_anions'_sites": [{"what": "anion vacancy", "bonded_sites": ["Dy", "Dy", "Hf"], "nearest_dopant_A": 2.0, "nearest_vacancy_A": 5.5}, {"what": "anion vacancy", "bonded_sites": ["Hf", "Hf", "Hf"], "nearest_dopant_A": 3.8, "nearest_vacancy_A": 5.2}, {"what": "anion vacancy", "bonded_sites": ["Hf", "Hf", "Hf"], "nearest_dopant_A": 3.6, "nearest_vacancy_A": 5.2}], "effective_polar_frequency_per_cm": 332, "ions'_part_of_the_permittivity_33": {"linear": 12.7, "between fields of ±1 MV/cm": 12.7}}}}, "changes": {"from": "HfO2, stress-free", "the polar phase's mean static permittivity": {"r²SCAN+rVV10": 3.4, "r²SCAN": 3.2, "PBEsol": 4.6, "HSE06": 3.3, "methods_agree_on_the_sign": "yes"}, "the polar phase's e33, in C/m²": {"r²SCAN+rVV10": 1.09, "r²SCAN": 1.05, "PBEsol": 1.24, "HSE06": 1.11, "methods_agree_on_the_sign": "yes"}, "the polar phase's d33 with its plane clamped, in pm/V": {"r²SCAN+rVV10": 2.62, "r²SCAN": 2.53, "PBEsol": 3.14, "HSE06": 2.63, "methods_agree_on_the_sign": "yes"}, "the tetragonal phase's mean static permittivity": {"r²SCAN+rVV10": -50.9, "r²SCAN": -92.7, "PBEsol": -54.8, "LDA": -25.7, "HSE06": -53.4, "methods_agree_on_the_sign": "yes"}, "the monoclinic phase's mean static permittivity": {"r²SCAN+rVV10": -0.6, "r²SCAN": -0.4, "PBEsol": -0.6, "LDA": -0.7, "HSE06": -0.4, "methods_agree_on_the_sign": "yes"}}, "r²SCAN+rVV10_structure_of_the_polar_phase": {"cell_A": [[10.426, 0.0, 0.0], [0.0, 10.201, 0.0], [0.0, 0.0, 10.249]], "fractional_positions": {"Dy": "0.9978 0.0062 0.0021; 0.7616 0.4886 0.7353; 0.4864 0.7677 0.7320; 0.5021 0.5004 0.4939; 0.4999 0.2473 0.2464; 0.2681 0.4939 0.7493", "Hf": "0.9868 0.9856 0.5140; 0.0158 0.7477 0.7525; 0.0182 0.7528 0.2548; 0.9814 0.4968 0.9999; 0.9920 0.4815 0.4960; 0.0150 0.2600 0.7555; 0.9893 0.2555 0.2408; 0.7634 0.9864 0.7526; 0.7764 0.9888 0.2632; 0.7451 0.7732 0.0182; 0.7397 0.7507 0.5086; 0.7607 0.4877 0.2540; 0.7321 0.2639 0.0007; 0.7291 0.2475 0.5003; 0.4906 0.9939 0.9894; 0.5048 0.9920 0.4836; 0.5178 0.7553 0.2437; 0.4860 0.4936 0.0038; 0.5141 0.2550 0.7571; 0.2418 0.9936 0.7614; 0.2671 0.9849 0.2368; 0.2334 0.7531 0.9982; 0.2369 0.7675 0.4997; 0.2623 0.4990 0.2444; 0.2375 0.2656 0.0139; 0.2462 0.2646 0.4990", "O": "0.8611 0.8556 0.8792; 0.8823 0.8483 0.6310; 0.8769 0.8519 0.3840; 0.8850 0.8590 0.1376; 0.9172 0.6006 0.8373; 0.8459 0.5902 0.5583; 0.9389 0.5805 0.3165; 0.8160 0.5989 0.0787; 0.8735 0.3439 0.8766; 0.8898 0.3430 0.6177; 0.8589 0.3509 0.3729; 0.8794 0.3684 0.1214; 0.9262 0.0907 0.8089; 0.8223 0.0845 0.5766; 0.9338 0.0965 0.3507; 0.8410 0.1237 0.1152; 0.6190 0.8759 0.8786; 0.6331 0.8957 0.6157; 0.6247 0.8718 0.3743; 0.6431 0.9033 0.1312; 0.6225 0.6385 0.6269; 0.6723 0.6393 0.3464; 0.5772 0.6632 0.0717; 0.6160 0.3902 0.8793; 0.6328 0.3657 0.6235; 0.6250 0.3744 0.3705; 0.6331 0.3951 0.1233; 0.6753 0.1467 0.8308; 0.5565 0.1459 0.5854; 0.6497 0.1158 0.3528; 0.5844 0.1494 0.0655; 0.3495 0.8674 0.8772; 0.3660 0.9178 0.6091; 0.3764 0.8577 0.3635; 0.3918 0.8647 0.1201; 0.4449 0.5908 0.8410; 0.3545 0.6413 0.5889; 0.4283 0.5973 0.3050; 0.3192 0.5970 0.0754; 0.3709 0.3445 0.8843; 0.3791 0.3365 0.6239; 0.3515 0.3782 0.3762; 0.3734 0.3689 0.1256; 0.4163 0.0914 0.8218; 0.3494 0.1144 0.3862; 0.3488 0.1067 0.0986; 0.1115 0.8841 0.8701; 0.1287 0.8788 0.6296; 0.1222 0.9051 0.3762; 0.1429 0.8769 0.1291; 0.1690 0.6539 0.8411; 0.0889 0.6416 0.5831; 0.1790 0.6553 0.3383; 0.0688 0.6530 0.0848; 0.1143 0.3850 0.8817; 0.1296 0.3814 0.6194; 0.1105 0.3474 0.3740; 0.1234 0.3923 0.1270; 0.1607 0.1403 0.8731; 0.1245 0.1256 0.5992; 0.1189 0.1357 0.1522"}}, "notes_on_the_results": {"doubts": ["In every method the polar cell lies 39 to 41% of the way from the pure phase to the tetragonal phase, so its piezoelectric constants can be far from an undistorted one's.", "In every method the tetragonal cell has distorted with the cell's own period, and only 43 to 49% of the Hf and Zr that could have eight bonds keep them. That can halve its permittivity."]}, "run_times": ["one phase's search with PET-MAD, and its r²SCAN+rVV10 relaxations in our DFT code, 3 runs (93 atoms): 1,833 to 3,500 s each on 4 vCPUs (AMD EPYC).", "one phase's search with PET-MAD, and its r²SCAN+rVV10 relaxations in our DFT code, 3 runs (93 atoms): 4,100 to 6,375 s each on 8 vCPUs (AMD EPYC).", "r²SCAN+rVV10 relaxations and responses to fields and strains, for 3 phases, in our DFT code (93 atoms): 4,066 s on 16 vCPUs (AMD EPYC).", "the phases relaxed again in r²SCAN, in our DFT code, with steps from PET-MAD (93 atoms): 210 s on 8 vCPUs (AMD EPYC).", "r²SCAN relaxations and responses to fields and strains, for 3 phases, in our DFT code (93 atoms): 2,479 s on 16 vCPUs (Intel Xeon).", "the phases relaxed again in PBEsol, in our DFT code, with steps from PET-MAD (93 atoms): 105 s on 8 vCPUs (AMD EPYC).", "PBEsol relaxations and responses to fields and strains, for 3 phases, in our DFT code (93 atoms): 1,606 s on 16 vCPUs (AMD EPYC).", "the phases relaxed again in LDA, in our DFT code, with steps from PET-MAD (93 atoms): 294 s on 8 vCPUs (AMD EPYC).", "LDA relaxations and responses to fields and strains, for 2 phases, in our DFT code (93 atoms): 886 s on 16 vCPUs (AMD EPYC).", "HSE06 relaxations and responses to fields and strains, for 3 phases, in our DFT code (93 atoms): 473 s on one H200."]}